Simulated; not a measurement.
{"formula": "AgHfTeO6", "space_group": "C2/c", "property": "effective masses", "method": {"name": "r²SCAN without spin–orbit coupling or phonons, as the bare bands' conductivity masses, averaged over each edge's carriers at 300 K", "program": "The DFT code and BoltzTraP2 26.3.1", "known_error": "We have no test on magnets, whose masses depend strongly on the functional."}, "notes": ["A carrier's mass is the harmonic mean over directions.", "The distance to the next band is the least at one k-point, among the states within 0.1 eV of the edge.", "The moments are held in their order, which a real crystal may have lost at 300 K. Another order, even of nearly the same energy, can halve or double a heavy mass.", "The remaining notes are on the crystal's structure and ground state.", "r²SCAN can choose the wrong magnetic order, or give one to a crystal that really has none."], "caution": "Some of these results are doubtful; see the notes after them.", "values": {"electron_mass_mₑ": 2.4, "electron_masses_by_direction_mₑ": {"at 15° from [101]": 1.3, "along b": 2.7, "at 17° from [10−1]": 10}, "electron_density_of_states_mass_mₑ": 3.8, "effective_density_of_conduction_states_at_300_K_per_cm3": 1.8e+20, "distance_to_the_next_conduction_band_of_its_spin_eV": 0.04, "hole_mass_mₑ": 2.8, "hole_masses_by_direction_mₑ": {"at 11° from [101]": 1.8, "along b": 3.7, "at 21° from [10−1]": 4.4}, "hole_density_of_states_mass_mₑ": 4.0, "effective_density_of_valence_states_at_300_K_per_cm3": 2e+20, "distance_to_the_next_valence_band_of_its_spin_eV": 0.0}, "structure": {"cell": {"a": 5.194, "b": 9.693, "c": 9.493, "beta": 91.56}, "sites": [["Ag", "4a", 0, 0, 0], ["Hf", "4e", 0, 0.3007, 0.25], ["Te", "4e", 0, 0.6265, 0.25], ["O", "8f", 0.1499, 0.4747, 0.3575], ["O", "8f", 0.1778, 0.239, 0.8601], ["O", "8f", 0.1976, 0.1435, 0.3668]], "relaxed_in": "r²SCAN", "starting_structure": "a calculated one from the Alexandria database"}, "ground_state": {"method": "r²SCAN", "program": "dft", "energy_above_hull_meV_per_atom": 80, "magnetic_order": "antiferromagnetic"}, "notes_on_the_results": {"notes": ["The gap of these bands, 0.63 eV, is well under HSE06's, 1.94, so their edges may be other states than the real ones, or have other shapes.", "The magnetic cell is twice as large as the crystal's primitive cell. That folds the bands, so the next band can be the same one, brought from another wavevector.", "The remaining notes are on the crystal's structure and ground state.", "The crystal's relaxation began in space group P-31c with 18 atoms in the primitive cell, and didn't keep that symmetry.", "Against the structure on which the magnetic orders were first compared, the lowest one's relaxation strains the crystal by up to 4.1% and shifts atoms by up to 0.48 Å.", "Without a U, the gap in r²SCAN of a compound with moments on an open d shell can be several times too narrow."]}, "run_times": {"this_property": ["r²SCAN single point with band energies, 9 runs (36 atoms, 384 k-points, spin-polarised): from 1.8 min (bands at 2 k-points) to 4.6 min (bands at 262 k-points) on 16 vCPUs (AMD EPYC), summing to 30 min.", "BoltzTraP2, band interpolation and Boltzmann transport (36 atoms, 8 bands, 532 irreducible k-points): 13 s on 4 vCPUs (Intel Xeon).", "Together these used 8.0 vCPU-hours."]}}